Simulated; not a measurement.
{"material": "amorphous SiO₂/largely crystalline HfO₂ with an oxide layer of 75% B and 25% Zr", "family": "dipole layers between amorphous silica and largely crystalline hafnia", "design": {"dopant": "B", "codopant": "Zr", "share": 25}, "added_cations_1e14_per_cm2": {"B": 5.44, "Zr": 1.81}, "method": "Learned potentials made this structure. NEP89 quenched the two films, and PET-MAD relaxed them, and then, with every mass set to 25 u, melted the middle of the stack at 5000 K, held it at 3200 K for 4.5 ps, cooled it to 1400 K in 9 ps and then to 100 K, and relaxed it. r²SCAN at 500 eV (PAW, Γ point, dipole correction) then relaxed it for up to 12 steps, towards 0.12 eV/Å. Atoms tagged 0 stayed where the potentials put them, and those tagged 2 moved as one body. The undoped stacks' and crystalline oxides' values were calculated beforehand in the DFT code, with the same PAW files. A threshold shift is the vacuum step of a blank, which is the same stack with a layer of HfO₂, less this stack's.", "check_against_measurements": "This method missed its check: for six elements, differences between mean shifts were 0.32 V off, where 0.25 was allowed and predicting no change gives 0.44. That supports a large change's direction, and not its size. The other quantities are unchecked. No measured shift was compared for B. No measured shift was compared for Zr.", "limits": "There is no silicon channel, gate metal or fixed charge, and the layer was put at the interface by hand. The potentials have no explicit long-range electrostatics. PET-MAD's energies favour large dipoles more than r²SCAN's do, so it probably exaggerates differences between layers. The slab's free faces can set its gap. The melt's height is fixed by an assumed volume for each oxide, which the added thickness mostly repeats.", "note": "This is one small glass. Its step scatters from glass to glass by 0.6 to 1.2 V, depending on the layer, so only the mean of many is a prediction. A state's shares are as the DFT code divides it among the atoms, and another division would give other shares.", "zero_of_the_shifts": "The blank only adds HfO₂ to HfO₂, which should shift nothing, yet its vacuum step lies 0.26 ± 0.05 V from that of the stack with no layer, for an unknown cause. So the zero of these shifts is unsure by about that much, and those from the blank were mostly more negative than the measured ones. This layer's mean shift is negative from the blank and positive from the stack with no layer, so the calculation doesn't show which way it moves a threshold.", "threshold_shift_of_all_cells_V": {"mean": -0.006, "standard_error": 0.083, "cells": 126, "mean_from_the_stack_with_no_layer": 0.252}, "r2SCAN": {"vacuum_step_hafnia_less_silica_eV": -1.423, "slab_gap_eV": 4.073, "highest_filled_state_shares": {"Si": 0.0, "O": 0.96, "Hf": 0.04, "B": 0.0, "Zr": 0.0}, "lowest_empty_state_shares": {"Si": 0.0, "O": 0.41, "Hf": 0.58, "B": 0.01, "Zr": 0.0}, "threshold_shift_V": -0.489, "largest_force_left_eV_per_angstrom": 0.111, "dopants": {"B": {"effective_coordination_number": 2.98, "oxygen_bond_angstrom": 1.372, "share_of_its_oxygens_on_Si": 0.44, "share_of_its_oxygens_on_Hf": 0.38}, "Zr": {"effective_coordination_number": 4.97, "oxygen_bond_angstrom": 2.048, "share_of_its_oxygens_on_Si": 0.5, "share_of_its_oxygens_on_Hf": 0.5}}, "Si_O_Si_bridges": 42, "oxygens_on_one_Si": 12, "O_O_bonds": 0}, "structure_from_the_learned_potentials": {"cell_angstrom": [10.5, 10.5, 29.0], "elements": "Si Si O O O O Si Si O Si Si Si O O Si O O O O O Si Si Si O Si Si O O Si Si O Si O O O O O Si Si O O O O O O O O O O O Si O Si O O O Si O O O Si O O O O O O O O Si Si O O O O O O O O Hf Hf O Hf Hf O O Hf O O Hf Hf O O O Hf O O O O O O O Hf O O Hf Hf Hf Hf O O Hf Hf O O O Hf Hf O O O O O O Hf O O Hf Hf O O O O Hf O O Hf O O O Hf O Hf O O O B Zr B O O O O O O B O O B O O O B B Zr", "tags": "010100010111011111010101011000001110111100011011101101011010000110011010122222112222222112211212121211111112222112212221112122121212211111221111111111111111111111111", "positions_angstrom": [[0.085, 1.847, 6.478], [1.003, 8.055, 9.473], [5.733, 1.923, 9.141], [1.494, 1.764, 11.044], [9.48, 2.924, 5.847], [9.494, 8.159, 6.418], [8.336, 3.964, 6.474], [1.586, 8.442, 12.5], [6.788, 7.422, 6.188], [3.124, 1.717, 11.061], [6.883, 1.264, 10.05], [4.944, 9.667, 10.632], [6.843, 3.628, 5.899], [2.694, 7.571, 17.9], [5.55, 4.914, 14.101], [3.57, 1.905, 12.593], [6.378, 5.444, 12.799], [0.058, 8.315, 13.052], [8.656, 5.58, 6.369], [8.698, 6.518, 13.084], [0.212, 9.227, 6.769], [0.243, 2.639, 11.57], [4.4, 2.756, 8.746], [9.611, 1.636, 12.183], [8.275, 7.118, 6.85], [8.77, 6.996, 9.94], [1.381, 8.689, 10.902], [4.267, 8.167, 5.407], [3.259, 9.254, 6.157], [3.869, 7.798, 8.525], [1.657, 8.867, 6.046], [5.261, 3.991, 6.16], [1.463, 1.185, 15.011], [8.135, 5.668, 10.698], [2.112, 6.808, 15.732], [4.216, 2.88, 5.535], [4.047, 5.435, 13.707], [8.035, 10.204, 14.677], [7.903, 5.337, 12.306], [3.614, 2.99, 10.135], [1.594, 2.156, 5.929], [10.28, 0.24, 6.282], [2.362, 7.375, 8.953], [4.68, 8.257, 9.854], [2.335, 9.714, 13.113], [8.092, 7.309, 8.47], [8.346, 1.491, 9.406], [3.772, 0.316, 10.481], [6.98, 1.878, 11.57], [3.715, 9.208, 7.727], [8.155, 2.186, 12.639], [8.658, 8.183, 11.069], [5.203, 6.975, 6.086], [8.343, 3.813, 12.762], [8.313, 3.641, 8.054], [8.043, 9.15, 13.442], [9.008, 8.064, 12.674], [0.012, 2.103, 8.08], [10.369, 6.886, 9.622], [4.516, 6.73, 7.526], [3.172, 1.799, 6.206], [5.078, 5.465, 5.46], [3.427, 1.845, 7.817], [0.674, 3.656, 12.794], [10.023, 3.376, 10.282], [3.462, 0.288, 5.65], [4.916, 3.97, 7.772], [5.106, 9.318, 12.187], [6.394, 10.224, 10.149], [9.313, 2.744, 8.948], [0.63, 4.004, 14.388], [0.502, 9.185, 8.388], [10.373, 2.865, 15.274], [4.287, 4.315, 21.78], [1.81, 2.56, 23.538], [4.619, 6.065, 23.592], [9.869, 2.558, 23.593], [1.81, 6.062, 23.539], [5.728, 0.998, 17.748], [9.378, 6.095, 18.173], [3.176, 9.562, 22.065], [7.059, 9.563, 23.537], [5.764, 7.811, 23.167], [0.512, 4.307, 23.168], [4.286, 0.813, 21.781], [1.759, 7.812, 21.58], [0.512, 7.808, 23.167], [0.098, 7.632, 17.712], [5.692, 9.421, 19.799], [0.515, 0.808, 23.168], [8.427, 9.561, 22.065], [2.965, 9.036, 16.09], [5.666, 6.345, 19.548], [9.539, 0.809, 21.78], [4.078, 2.518, 18.149], [7.009, 7.808, 21.58], [3.141, 0.705, 18.013], [1.81, 9.56, 23.538], [0.373, 5.967, 19.639], [7.061, 6.063, 23.54], [8.373, 0.568, 18.178], [2.894, 9.317, 19.97], [6.593, 4.398, 19.458], [5.561, 3.927, 17.316], [5.516, 2.709, 19.636], [1.324, 7.73, 19.433], [1.402, 4.098, 19.369], [3.175, 6.064, 22.066], [5.762, 0.811, 23.168], [4.618, 9.561, 23.592], [7.057, 2.56, 23.537], [4.73, 9.988, 16.58], [9.537, 9.505, 17.558], [9.87, 6.059, 23.59], [1.759, 4.311, 21.582], [6.177, 5.496, 15.541], [8.426, 2.558, 22.066], [8.426, 6.059, 22.065], [4.616, 2.564, 23.593], [8.222, 9.528, 20.02], [2.912, 2.49, 19.959], [9.293, 9.846, 15.603], [9.537, 4.307, 21.781], [8.075, 2.771, 19.689], [3.176, 2.563, 22.065], [7.009, 0.81, 21.581], [0.468, 9.691, 19.076], [5.761, 4.312, 23.169], [9.292, 2.447, 17.984], [7.006, 4.312, 21.582], [8.232, 6.096, 19.885], [1.759, 0.813, 21.58], [9.537, 7.81, 21.778], [7.107, 7.937, 19.444], [5.269, 8.365, 17.609], [2.959, 6.35, 19.992], [6.802, 0.698, 19.469], [0.113, 1.197, 16.973], [4.288, 7.813, 21.779], [9.869, 9.558, 23.592], [1.775, 0.699, 19.447], [0.432, 2.283, 19.401], [4.25, 7.838, 19.282], [8.193, 7.967, 17.785], [0.174, 5.545, 14.888], [2.692, 3.954, 17.934], [0.493, 1.706, 15.756], [3.133, 0.758, 14.124], [1.518, 5.673, 15.311], [4.568, 7.67, 13.803], [7.852, 1.306, 14.035], [6.748, 10.38, 15.672], [4.728, 9.919, 14.41], [10.218, 4.286, 17.92], [5.769, 3.322, 14.29], [3.667, 6.719, 13.413], [4.286, 1.499, 15.798], [2.09, 4.424, 15.06], [6.385, 4.906, 16.75], [7.91, 2.764, 16.602], [7.428, 5.228, 17.625], [2.471, 7.064, 12.8], [2.567, 7.832, 16.528], [4.764, 8.957, 13.441], [6.373, 2.025, 15.697]]}, "structure_after_r2SCAN": {"cell_angstrom": [10.5, 10.5, 29.0], "elements": "Si Si O O O O Si Si O Si Si Si O O Si O O O O O Si Si Si O Si Si O O Si Si O Si O O O O O Si Si O O O O O O O O O O O Si O Si O O O Si O O O Si O O O O O O O O Si Si O O O O O O O O Hf Hf O Hf Hf O O Hf O O Hf Hf O O O Hf O O O O O O O Hf O O Hf Hf Hf Hf O O Hf Hf O O O Hf Hf O O O O O O Hf O O Hf Hf O O O O Hf O O Hf O O O Hf O Hf O O O B Zr B O O O O O O B O O B O O O B B Zr", "tags": "010100010111011111010101011000001110111100011011101101011010000110011010122222112222222112211212121211111112222112212221112122121212211111221111111111111111111111111", "positions_angstrom": [[0.085, 1.847, 6.478], [0.986, 8.044, 9.441], [5.733, 1.923, 9.141], [1.447, 1.83, 11.058], [9.48, 2.924, 5.847], [9.494, 8.159, 6.418], [8.336, 3.964, 6.474], [1.37, 8.459, 12.422], [6.788, 7.422, 6.188], [3.084, 1.719, 11.042], [6.883, 1.296, 10.055], [4.91, 9.68, 10.637], [6.843, 3.628, 5.899], [2.336, 7.879, 17.627], [5.329, 4.978, 13.786], [3.505, 1.853, 12.582], [6.17, 5.459, 12.479], [-0.144, 8.363, 12.998], [8.656, 5.58, 6.369], [8.344, 6.697, 13.071], [0.212, 9.227, 6.769], [0.213, 2.738, 11.562], [4.4, 2.756, 8.746], [9.557, 1.781, 12.207], [8.275, 7.118, 6.85], [8.772, 7.021, 9.918], [1.244, 8.76, 10.843], [4.267, 8.167, 5.407], [3.259, 9.254, 6.157], [3.869, 7.798, 8.525], [1.657, 8.867, 6.046], [5.261, 3.991, 6.16], [1.152, 1.363, 14.807], [8.158, 5.695, 10.664], [1.642, 7.302, 15.437], [4.216, 2.88, 5.535], [3.825, 5.435, 13.365], [7.85, 10.388, 14.562], [7.756, 5.443, 12.23], [3.603, 2.987, 10.13], [1.594, 2.156, 5.929], [10.28, 0.24, 6.282], [2.362, 7.375, 8.953], [4.696, 8.276, 9.83], [2.156, 9.696, 13.04], [8.092, 7.309, 8.47], [8.355, 1.484, 9.413], [3.725, 0.314, 10.457], [6.958, 2.04, 11.509], [3.715, 9.208, 7.727], [8.094, 2.356, 12.601], [8.583, 8.244, 10.986], [5.203, 6.975, 6.086], [8.259, 3.973, 12.789], [8.313, 3.641, 8.054], [7.884, 9.343, 13.324], [8.802, 8.187, 12.609], [0.012, 2.103, 8.08], [10.366, 6.872, 9.611], [4.516, 6.73, 7.526], [3.172, 1.799, 6.206], [5.078, 5.465, 5.46], [3.427, 1.845, 7.817], [0.607, 3.811, 12.746], [10.0, 3.433, 10.256], [3.462, 0.288, 5.65], [4.916, 3.97, 7.772], [4.995, 9.244, 12.173], [6.378, 10.27, 10.248], [9.313, 2.744, 8.948], [0.457, 4.274, 14.301], [0.502, 9.185, 8.388], [10.242, 3.153, 15.253], [3.903, 4.636, 21.474], [1.426, 2.881, 23.232], [4.235, 6.386, 23.286], [9.485, 2.878, 23.286], [1.426, 6.383, 23.232], [5.437, 1.306, 17.472], [9.022, 6.41, 17.902], [2.792, 9.883, 21.759], [6.675, 9.884, 23.23], [5.38, 8.132, 22.86], [0.129, 4.628, 22.861], [3.903, 1.134, 21.475], [1.375, 8.133, 21.273], [0.128, 8.129, 22.86], [-0.266, 7.966, 17.484], [5.327, 9.782, 19.492], [0.131, 1.129, 22.862], [8.043, 9.882, 21.759], [2.646, 9.448, 15.921], [5.276, 6.6, 19.326], [9.155, 1.13, 21.474], [3.746, 2.832, 17.887], [6.625, 8.129, 21.273], [2.838, 1.027, 17.794], [1.426, 9.881, 23.232], [-0.016, 6.307, 19.39], [6.677, 6.384, 23.233], [8.05, 0.97, 17.931], [2.537, 9.62, 19.668], [6.237, 4.71, 19.168], [5.246, 4.178, 17.027], [5.174, 2.995, 19.377], [0.941, 8.063, 19.165], [1.076, 4.472, 19.09], [2.792, 6.385, 21.759], [5.378, 1.132, 22.861], [4.234, 9.882, 23.286], [6.673, 2.881, 23.231], [4.519, 10.206, 16.429], [9.127, 9.798, 17.476], [9.486, 6.38, 23.284], [1.375, 4.632, 21.276], [5.928, 5.634, 15.195], [8.042, 2.879, 21.76], [8.042, 6.38, 21.758], [4.232, 2.885, 23.287], [7.878, 9.796, 19.654], [2.553, 2.823, 19.671], [9.106, 10.105, 15.503], [9.153, 4.628, 21.475], [7.744, 3.133, 19.397], [2.792, 2.884, 21.759], [6.625, 1.131, 21.274], [0.089, 10.0, 18.927], [5.377, 4.633, 22.862], [9.006, 2.804, 17.717], [6.623, 4.634, 21.276], [7.845, 6.411, 19.588], [1.375, 1.134, 21.274], [9.154, 8.131, 21.472], [6.682, 8.225, 19.102], [5.001, 8.53, 17.424], [2.557, 6.618, 19.692], [6.458, 1.039, 19.194], [-0.053, 1.466, 16.901], [3.904, 8.134, 21.472], [9.485, 9.88, 23.286], [1.375, 1.065, 19.123], [0.071, 2.677, 19.194], [3.855, 8.098, 19.048], [7.816, 8.232, 17.484], [-0.149, 5.793, 14.676], [2.37, 4.266, 17.655], [0.302, 1.932, 15.65], [2.843, 0.749, 14.061], [1.168, 6.082, 15.097], [4.217, 7.685, 13.78], [7.711, 1.483, 13.964], [6.551, 10.557, 15.547], [4.537, 9.952, 14.334], [9.917, 4.64, 17.64], [5.554, 3.403, 14.017], [3.402, 6.726, 13.234], [4.028, 1.647, 15.549], [1.862, 4.881, 14.948], [6.095, 5.123, 16.443], [7.622, 3.108, 16.324], [7.085, 5.524, 17.342], [2.198, 7.049, 12.651], [2.197, 8.227, 16.28], [4.542, 8.95, 13.407], [6.13, 2.211, 15.49]]}, "run_times": ["melt and quench of 2 cells with the learned potential PET-MAD, 64 runs (165 atoms): 2,003 to 8,393 s each on 4 vCPUs (AMD EPYC, Intel Xeon).", "r²SCAN relaxation, 128 runs (165 atoms): 113 to 844 s each on 16 vCPUs (AMD EPYC, Intel Xeon).", "HSE06 single point, 4 runs (165 atoms): 447 to 680 s each on 16 vCPUs (AMD EPYC, Intel Xeon)."]}